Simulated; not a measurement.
{"formula": "RbKS2", "space_group": "P-62m", "property": "electric field gradients and quadrupole couplings", "method": {"name": "r²SCAN+rVV10", "program": "dft", "known_error": "In our tests on 74 crystals, 83 quadrupole couplings of various elements lay typically 10% from the measured ones, and within 25% four times in five, though small ones can be far off."}, "notes": ["The gradients are for atoms at rest. Vzz is the tensor's principal value of largest size. A coupling is the size of eQVzz/h, for the isotope's tabulated quadrupole moment Q (Stone, IAEA, INDC(NDS)-0833, 2021). A site's number counts its element's sites in the structure's order.", "The remaining notes are on the crystal's structure and ground state.", "The gap in r²SCAN+rVV10 is typically 20 to 30% too narrow, by our tests."], "values": {"sites": {"Rb": {"Vzz_1e21_V_per_m2": -0.98, "asymmetry": 0.43, "isotope": "87Rb", "quadrupole_coupling_size_MHz": 3.16, "highest_NQR_line_MHz": 1.63}, "K": {"Vzz_1e21_V_per_m2": -0.11, "asymmetry": 0.46, "Vzz_axis": "at right angles to c", "isotope": "39K", "quadrupole_coupling_size_MHz": 0.161, "highest_NQR_line_MHz": 0.083}, "S1": {"Vzz_1e21_V_per_m2": 28.3, "asymmetry": 0.0, "isotope": "33S", "quadrupole_coupling_size_MHz": 47.6, "highest_NQR_line_MHz": 23.8}, "S2": {"Vzz_1e21_V_per_m2": 28.2, "asymmetry": 0.0, "isotope": "33S", "quadrupole_coupling_size_MHz": 47.3, "highest_NQR_line_MHz": 23.7}}}, "structure": {"cell": {"a": 8.584, "c": 5.993}, "sites": [["Rb", "3f", 0.363, 0, 0], ["K", "3g", 0.6941, 0, 0.5], ["S", "2e", 0, 0, 0.1778], ["S", "4h", "1/3", "2/3", 0.3225]], "relaxed_in": "r²SCAN+rVV10", "starting_structure": "a calculated one from the Open Quantum Materials Database"}, "ground_state": {"method": "r²SCAN+rVV10", "program": "dft", "energy_above_hull_meV_per_atom": 0, "magnetic_order": "none"}, "run_times": {"this_property": ["r²SCAN+rVV10 single point with electric field gradients (12 atoms, 175 k-points): 31 s on 4 vCPUs (Intel Xeon)."]}}